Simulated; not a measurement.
{"formula": "WRh4Ir2", "space_group": "C2/m", "property": "Mössbauer parameters", "of": {"nucleus": "193Ir"}, "method": {"name": "r²SCAN", "program": "dft", "known_error": "These runs use's own PAW data, which differ from the ground state's."}, "notes": ["Spin–orbit coupling is left out, which can move the gradients at and beside W and Ir. In our tests it moved some heavy elements' by next to nothing, and Bi's in Bi₂Se₃ by over half."], "values": {"sites": {"Ir": {"isomer_shift_mm_per_s": 0.75, "quadrupole_splitting_mm_per_s": 0.77, "Vzz_1e21_V_per_m2": 4.88, "asymmetry": 0.42, "Vzz_axis": "towards a neighbouring Rh"}}}, "structure": {"cell": {"a": 8.557, "b": 3.844, "c": 6.076, "beta": 98.35}, "sites": [["W", "2a", 0, 0, 0], ["Rh", "4i", 0.1441, 0, 0.4217], ["Rh", "4i", 0.4326, 0, 0.283], ["Ir", "4i", 0.2875, 0, 0.8589]], "relaxed_in": "r²SCAN", "starting_structure": "a calculated one from the Alexandria database"}, "ground_state": {"method": "r²SCAN", "program": "dft", "energy_above_hull_meV_per_atom": 36, "magnetic_order": "none"}, "notes_on_the_results": {"notes": ["The parameters are for atoms at rest. Velocities are for the γ ray of 73 keV. The splitting has the sign of eQVzz, for the ground level's tabulated quadrupole moment Q of +751 mb (Stone, IAEA, INDC(NDS)-0833, 2021).", "By Löwdin's projections in the DFT code, Ir's d orbitals hold 7.85 electrons, and dxy + dx²−y² − (dxz + dyz)/2 − dz² is −0.02, with z along the axis of Vzz. These counts move charge from anions to cations, so they compare only between sites with like neighbours, and to about 0.03 electron. A positive imbalance makes Vzz more positive, but uneven p orbitals, which aren't counted, often outweigh it.", "The isomer shift is against Ir metal, from the density at the nucleus by a straight line that is fitted to the measured shifts of 7 sites. So few sites make the known error itself unsure, and five of them are complex ions, which we calculated in salts of our own choice."]}, "run_times": {"this_property": ["r²SCAN single point with electric field gradients (7 atoms, 4,200 k-points): 53 s on 16 vCPUs (Intel Xeon).", "r²SCAN single point with electric field gradients on a coarser k-mesh as a check (7 atoms, 1,944 k-points): 2.1 min on 4 vCPUs (Intel Xeon).", "r²SCAN single point (7 atoms, 972 k-points): 8 s on 16 vCPUs (AMD EPYC).", "Together these used 25 vCPU-minutes."]}}